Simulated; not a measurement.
{"step": "Ti(CH3CH(CH3)O)* → Ti* + CH3CH(CH3)O*", "face": "Ti₅Si₃(0001)", "about": "Part of a network of reactions for the thermal atomic layer deposition of Ti5Si3 on itself. The slab was cut from the crystal at rev-vdW-DF2's lattice (a = 7.444, c = 5.105 Å), and is 7.7 Å thick, with its lowest 53% of atoms held and Si and Ti outermost. In rev-vdW-DF2 it had the lowest surface energy of 13 endings of 3 low-index faces that aren't polar, each in its smallest cell, at chemical potentials midway between those of the film's equilibria with its two neighbouring solids. It's a magnet in rev-vdW-DF2, with up to 0.3 μB on an atom, and the learned potentials that proposed its structures take no spin. In rev-vdW-DF2's tests of this slab with Cl, CO and an adatom, a finer k-mesh than the energies' moved an energy of adsorption by up to 0.005 eV (0.2%), and more held layers by 0.08 eV (3.8%), where the percentages are of those energies' mean size. The moments lie in the slab's held underside, and the calculated crystal has none. They vary by a few μB a cell with the method and the k-mesh, at little cost in energy. r²SCAN+rVV10 would make the clean slab a stronger magnet, and 10 meV an atom lower than without spin, but that state isn't used.", "method": "Plane-wave PAW DFT in our DFT code. rev-vdW-DF2 made the structures and vibrations, from starts that learned potentials proposed, and r²SCAN+rVV10, optB88-vdW and RPBE are single points on those structures. optB88-vdW is close kin to rev-vdW-DF2, so their agreement shows little, and RPBE has no dispersion, so it binds large fragments too weakly. A star marks what is adsorbed. Each fragment is alone in its cell on a clean face, where a film that grows is crowded and rough. Energies are electronic, with no zero-point energy unless they say so. The slab is Ti54Si36, with its lowest 48 atoms held, in a cell of 1.44 nm² by 25 Å, with a dipole correction. Its k-mesh is 2×2 shifted for structures and 3×3 shifted for energies, which are extrapolated from a Gaussian smearing of 0.2 eV. Each energy had a search for lower electronic states. rev-vdW-DF2's also tested for a magnet, and the other methods have spin only where it found one. Wavenumbers are with the slab held still, so by the reduced mass the stretch of a bond to one of its atoms is too low, by up to about half where that atom is much the lighter. Reactants and products are each at their lowest found, and apart, from runs that aren't among those timed here. Atoms count as bonded within 1.22 times the sum of their covalent radii plus 0.1 Å, and hollows of different stacking aren't told apart.", "search": "The learned potential PET-MAD began 18 scans and 40 guesses with the bonds half made, and refined the lowest, which it also tried at 24 other places. Another learned potential climbed from 32 copies of the lowest tops. DFT tried 4 of the lowest paths, and a lower one may exist. Moves between sites and conformers are taken to be faster than the step. One calculator jumped between all these structures, which is the likely cause of any warning on its trajectory's energy.", "known_errors": ["Against 15 barriers of small molecules on Ru, Rh, Ir and NiAl, derived from measurements (three are those of functionals that match molecular beams, one of them RPBE), the mean absolute error was 0.41 eV (46% of the mean size) in rev-vdW-DF2, 0.50 (55%) in r²SCAN+rVV10, 0.35 (39%) in optB88-vdW and 0.16 (18%) in RPBE. On average rev-vdW-DF2 put the 7 from the gas 0.56 eV (77%) too low, the 5 splittings on the surface 0.29 eV (31%) too low and the 3 recombinations 0.28 eV (22%) too high. In rev-vdW-DF2, 29 differences between them of over 0.2 eV (0.87 on average) were 58% off, and 86% had the right sign. So rev-vdW-DF2 missed our pass mark (0.2 eV and 25%, with differences under 50% off and 85% right in sign). RPBE met it. Trends between faces are barely tested. No measured case had a halogen, a precursor or a large ligand, or was on Mo or a silicide.", "In all 26 whole reactions that were checked against tabulated enthalpies (of metal halides, carbonyls and RuO₄), all four methods put the way from the gaseous precursor to the film too far uphill, by a mean 1.6 to 1.9 eV a molecule (47% to 57% of the mean size). Their spread doesn't show this error, and how it's shared among the steps is unknown.", "A random 162 steps were searched again on PET-MAD alone, about three times as hard and from another seed. In rev-vdW-DF2 its top was over 0.1 eV lower (about 14% of a typical barrier) in 24, and that much higher in 11. Only 10 of the lower ones were converged saddles that lead to the products, and those were at most 0.5 eV lower.", "As a test of the program alone, VASP made r²SCAN+rVV10 single points on the same structures for 1099 steps of smaller fragments without spin. Its barriers differed from our DFT code's by a mean 0.004 eV (0.6% of their mean size), and by at most 0.03."], "outcome": "The top is a saddle that was converged on DFT's forces, with a negative curvature along its mode. DFT relaxations from its two sides gave the structures before and after it. Those could stop at 0.05 eV/Å, so either may be a shelf and no true minimum.", "top_above_the_reactants_eV": {"rev-vdW-DF2": 0.68, "r²SCAN+rVV10": 0.72, "optB88-vdW": 0.69, "RPBE": 0.81, "range": "0.13 eV, 18% of their mean size (0.04 eV without RPBE)"}, "reaction_energy_eV": {"rev-vdW-DF2": -0.49, "r²SCAN+rVV10": -0.48, "optB88-vdW": -0.47, "RPBE": -0.13, "range": "0.36 eV, 92% of their mean size (0.02 eV without RPBE)", "signs": "agree"}, "rates": {"about": "By transition-state theory, at kT/h over the highest in free energy of the top and the two sides, with no tunnelling, diffusion or count of equivalent paths. Where two fragments meet, a constant is per site, and is to be multiplied by both coverages. The adsorbate's atoms vibrate harmonically on a rigid slab, with imaginary modes and those under 50 cm⁻¹ raised to that, which understates the entropy of what is loosely bound.", "°C": [200, 300, 400], "forward": {"rev-vdW-DF2_zero_point_change_to_the_top_eV": -0.02, "rev-vdW-DF2_prefactor_over_the_top_at_300_°C_per_s": "2.1e+12", "log10_rate_constant_per_s": {"rev-vdW-DF2": [5.2, 6.5, 7.4], "r²SCAN+rVV10": [4.8, 6.1, 7.1], "optB88-vdW": [5.2, 6.4, 7.3], "RPBE": [3.9, 5.4, 6.4], "range": [1.3, 1.1, 1.0], "range_without_RPBE": [0.4, 0.4, 0.3]}}, "backward": {"rev-vdW-DF2_zero_point_change_to_the_top_eV": -0.02, "rev-vdW-DF2_prefactor_over_the_top_at_300_°C_per_s": "2.6e+12", "log10_rate_constant_per_s": {"rev-vdW-DF2": [0.1, 2.2, 3.7], "r²SCAN+rVV10": [-0.2, 2.0, 3.5], "optB88-vdW": [0.2, 2.4, 3.9], "RPBE": [2.6, 4.3, 5.5], "range": [2.8, 2.3, 2.0], "range_without_RPBE": [0.4, 0.4, 0.4]}}}, "in_rev-vdW-DF2": {"apart": {"Ti(CH3CH(CH3)O)*": "Ti to 3 Si and 4 Ti; O to 1 Ti", "Ti*": "Ti to 3 Si and 4 Ti", "CH3CH(CH3)O*": "O to 3 Ti"}, "along_the_path": {"before": {"eV_against_the_top_on_the_structures_mesh": -0.56, "parting_Ti1–O12_Å": 2.04, "bonded": "Ti to 3 Si and 4 Ti; O to 1 Ti"}, "top": {"eV_against_the_top_on_the_structures_mesh": 0.0, "parting_Ti1–O12_Å": 3.36, "bonded": "Ti to 3 Si and 4 Ti; O to 1 Ti"}, "after": {"eV_against_the_top_on_the_structures_mesh": -1.08, "parting_Ti1–O12_Å": 4.3, "bonded": "Ti to 3 Si and 4 Ti; O to 3 Ti"}}, "at_the_top": {"bonds_to_the_slab_Å": {"Ti1–Ti(s)": [2.51, 3.03, 3.15, 3.21], "Ti1–Si(s)": [2.58, 2.58, 2.58], "O12–Ti(s)": [1.84]}, "own_bonds_Å": {"C2–C6": 1.53, "C6–C8": 1.53, "C6–O12": 1.41}, "bader_charge_e": 0.29, "bader_charges_e": {"Ti1": 0.94, "C2": -0.01, "C6": 0.56, "C8": -0.03, "O12": -1.15}, "work_function_eV": {"clean": 4.54, "with_it": 3.63}, "d_band_centre_of_the_bonded_atoms_when_clean_eV": 1.02, "moment_of_the_cell_μB": {"clean": 2.07, "with_it": 3.88}, "largest_move_of_a_slab_atom_Å": 0.27, "wavenumbers_cm-1": "52i 56 94 107 138 175 178 229 259 306 368 415 430 498 822 889 912 966 1086 1101 1146 1290 1307 1310 1331 1415 1429 1452 1477 2788 2849 2886 2909 2967 3004 3006", "structure_Å": "Ti1 0.00 0.00 1.21; C2 -3.14 -2.71 2.95; H3 -3.54 -3.69 2.63; H4 -3.58 -2.46 3.93; H5 -3.46 -1.92 2.24; C6 -1.62 -2.75 3.02; H7 -1.30 -3.51 3.76; C8 -1.02 -1.39 3.42; H9 -1.22 -1.14 4.47; H10 0.08 -1.42 3.28; H11 -1.51 -0.60 2.80; O12 -1.08 -3.13 1.77; Ti(s) 0.10 0.05 -1.30; Ti(s) -2.08 1.91 -0.20; Ti(s) 2.72 0.97 -0.21; Ti(s) -0.51 -2.75 0.06; Si(s) -2.08 -0.72 -0.13; Si(s) 0.42 2.29 0.11; Si(s) 1.83 -1.41 0.08"}}, "doubts": ["Some of these results are doubtful; see the notes after them."], "notes_on_the_results": {"doubts": ["Ti(CH3CH(CH3)O)* has no spin in r²SCAN+rVV10, which would make the slab a stronger magnet. Its energy includes rev-vdW-DF2's change with spin less the clean slab's, of -0.05 eV.", "Ti(CH3CH(CH3)O)* had the program's warning on its electronic state: unconfirmed state.", "Ti* has no spin in r²SCAN+rVV10, which would make the slab a stronger magnet. Its energy includes rev-vdW-DF2's change with spin less the clean slab's, of -0.09 eV.", "CH3CH(CH3)O* has no spin in r²SCAN+rVV10, which would make the slab a stronger magnet. Its energy includes rev-vdW-DF2's change with spin less the clean slab's, of -0.03 eV.", "CH3CH(CH3)O* had the program's warning on its electronic state: unconfirmed state.", "The top has no spin in r²SCAN+rVV10, which would make the slab a stronger magnet. Its energy includes rev-vdW-DF2's change with spin less the clean slab's, of -0.04 eV.", "The top had the program's warning on its electronic state: unconfirmed state."]}, "run_times": ["a search for a fragment's poses with the learned potential PET-MAD (102 atoms): 1,074 s on 16 vCPUs (Intel Xeon).", "a search for a step's saddles with the learned potential PET-MAD (102 atoms): 2,305 s on 16 vCPUs (AMD EPYC).", "rev-vdW-DF2 search for a saddle and its ends in our DFT code, with the learned potential PET-MAD choosing the steps, 2 runs (102 atoms): 2,081 to 3,121 s each on 16 vCPUs (Intel Xeon).", "rev-vdW-DF2 relaxation of a slab in our DFT code (90 atoms): 360 s on 16 vCPUs (AMD EPYC).", "rev-vdW-DF2 single point on a slab in our DFT code, with a search for lower electronic states, 4 runs (90 to 102 atoms): 38 to 9,352 s each on 16 vCPUs (AMD EPYC, Intel Xeon).", "r²SCAN+rVV10 single point on a slab in our DFT code, with a search for lower electronic states, 2 runs (90 to 102 atoms): 272 to 334 s each on 16 vCPUs (AMD EPYC, Intel Xeon).", "optB88-vdW single point on a slab in our DFT code, with a search for lower electronic states (90 atoms): 889 s on 16 vCPUs (AMD EPYC).", "RPBE single point on a slab in our DFT code, with a search for lower electronic states (90 atoms): 1,175 s on 16 vCPUs (AMD EPYC).", "searches for saddles and their ends with a learned potential, and not DFT (102 atoms): 12 s on one shared H100.", "rev-vdW-DF2 single point on a slab in our DFT code, with a search for lower electronic states (102 atoms): 926 s on 32 vCPUs (AMD EPYC).", "optB88-vdW single point on a slab in our DFT code, with a search for lower electronic states (102 atoms): 1,316 s on 32 vCPUs (Intel Xeon).", "RPBE single point on a slab in our DFT code, with a search for lower electronic states (102 atoms): 289 s on 32 vCPUs (AMD EPYC).", "rev-vdW-DF2 force constants of an adsorbate by finite differences in our DFT code, 2 runs (102 atoms): 1,400 to 5,178 s each on 16 vCPUs (AMD EPYC, Intel Xeon)."]}